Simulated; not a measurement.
{"formula": "Sr2NiTeO6", "space_group": "I4/m", "property": "phonon spectrum", "method": {"name": "harmonic phonons by finite displacements in r²SCAN+U", "program": "The DFT code for the forces and phonopy 4.13 for the interpolation, with our own scripts for the force constants and sums", "known_error": "In our tests of r²SCAN on magnetic insulators, mostly with a U, the highest optical frequency at Γ, without any longitudinal shift, was typically 1% from the measured one and at worst 35% (17 crystals), and the entropy, which lacks the spins' part, up to 22% too low (4)."}, "notes": ["The force constants are from frozen waves at 4 distinct wavevectors, on a superlattice that is at least 11 Å across.", "The LO–TO splitting is from Born charges and ε∞ found by perturbation theory with PBEsol+U, on the crystal as relaxed in PBEsol+U, with a U of 6.2 eV on Ni, so the longitudinal modes and the highest frequency are less sure than the rest.", "The sums over the modes are given whether or not the crystal survives to each temperature, and leave out anharmonicity, thermal expansion and the spins' part.", "An instability between the calculated wavevectors could be missed, as could a weak one to a uniform strain.", "The Debye temperature is that of a Debye spectrum with the same mean frequency, and can lie far from the usual one, which rests on the sound waves.", "A negative frequency is an imaginary one.", "Wavevectors q are in the reciprocal axes of the conventional cell.", "The values leave out spin–orbit coupling.", "The remaining notes are on the crystal's structure and ground state.", "In our tests on oxides of divalent Mn or Ni, the gap in r²SCAN with a U was mostly too narrow, by up to 1.8 eV.", "r²SCAN+U can choose the wrong magnetic order, or give one to a crystal that really has none."], "caution": "Some of these results are doubtful; see the notes after them.", "values": {"has_imaginary_modes": false, "highest_frequency_cm-1": 762, "optical_frequencies_at_gamma_cm-1": [33, 33, 144, 144, 145, 145, 152, 168, 194, 226, 230, 230, 278, 278, 295, 366, 366, 366, 404, 404, 424, 580, 588, 652, 660, 660, 745], "frequencies_at_zone_boundary_cm-1": {"q = (1/2, 1/2, 0)": [28, 93, 110, 115, 122, 144, 144, 152, 163, 178, 207, 215, 224, 231, 240, 294, 301, 307, 365, 379, 393, 404, 440, 459, 583, 652, 660, 667, 717, 738], "q = (1/2, 0, 1/2)": [78, 85, 99, 110, 120, 121, 156, 159, 172, 173, 200, 201, 219, 231, 252, 258, 294, 315, 368, 379, 385, 396, 441, 454, 614, 622, 632, 640, 735, 762], "q = (0, 0, 1)": [99, 99, 100, 100, 105, 131, 145, 145, 181, 207, 209, 209, 219, 219, 228, 299, 299, 310, 365, 365, 388, 388, 451, 464, 592, 658, 662, 662, 713, 740]}, "dispersion_cm-1": {"(ζ, 0, 0)": {"ζ = 0": [0, 0, 0, 33, 33, 144, 145, 145, 152, 168, 168, 194, 226, 230, 265, 278, 285, 295, 366, 366, 405, 405, 424, 438, 580, 588, 652, 660, 741, 745], "ζ = 1/2*": [79, 81, 107, 114, 117, 130, 149, 161, 165, 172, 175, 208, 230, 232, 252, 276, 300, 305, 364, 367, 388, 407, 440, 450, 603, 622, 640, 653, 732, 754], "ζ = 1": [99, 99, 100, 100, 105, 131, 145, 145, 181, 207, 209, 209, 219, 219, 228, 299, 299, 310, 365, 365, 388, 388, 451, 464, 592, 658, 662, 662, 713, 740]}, "(ζ, ζ, 0)": {"ζ = 0": [0, 0, 0, 33, 33, 144, 145, 145, 152, 168, 168, 194, 226, 230, 265, 278, 285, 295, 366, 366, 405, 405, 424, 438, 580, 588, 652, 660, 741, 745], "ζ = 1/4*": [-13, 76, 88, 115, 123, 130, 135, 148, 158, 164, 171, 220, 230, 230, 248, 280, 293, 297, 363, 369, 402, 418, 423, 448, 581, 620, 652, 660, 727, 750], "ζ = 1/2": [28, 93, 110, 115, 122, 144, 144, 152, 163, 178, 207, 215, 224, 231, 240, 294, 301, 307, 365, 379, 393, 404, 440, 459, 583, 652, 660, 667, 717, 738]}, "(0, 0, ζ)": {"ζ = 0": [0, 0, 0, 33, 33, 144, 144, 145, 145, 152, 179, 194, 230, 230, 273, 278, 278, 295, 366, 366, 405, 405, 424, 447, 580, 588, 660, 660, 737, 745], "ζ = 1/2*": [64, 64, 110, 110, 110, 130, 140, 140, 154, 154, 172, 212, 231, 231, 237, 288, 288, 303, 365, 365, 399, 399, 438, 455, 590, 614, 661, 661, 723, 751], "ζ = 1": [99, 99, 100, 100, 105, 131, 145, 145, 181, 207, 209, 209, 219, 219, 228, 299, 299, 310, 365, 365, 388, 388, 451, 464, 592, 658, 662, 662, 713, 740]}}, "density_of_states": {"bin_width_cm-1": 40, "percent_of_modes": [0, 3, 13, 11, 10, 11, 4, 8, 0, 12, 3, 5, 0, 0, 2, 5, 6, 0, 6, 0]}, "mean_frequency_cm-1": 322, "mean_frequency_by_element_cm-1": {"Sr": 134, "Ni": 213, "Te": 269, "O": 412}, "debye_temperature_of_the_mean_frequency_K": 618, "widest_gap_cm-1": 116, "branch_groups": [{"branches": 18, "range_cm-1": [0, 319], "kinetic_energy_percent": {"O": 40, "Sr": 33, "Ni": 16, "Te": 11}}, {"branches": 6, "range_cm-1": [363, 464], "kinetic_energy_percent": {"O": 85, "Te": 13}}, {"branches": 4, "range_cm-1": [580, 667], "kinetic_energy_percent": {"O": 94}}, {"branches": 2, "range_cm-1": [713, 762], "kinetic_energy_percent": {"O": 95}}], "zero_point_energy_meV_per_atom": 59.9, "vibrational_free_energy_meV_per_atom": {"50 K": 60, "100 K": 58, "200 K": 47, "298 K": 28, "600 K": -68, "1000 K": -252}, "vibrational_entropy_J_per_K_mol_atoms": {"50 K": 1.6, "100 K": 6.0, "200 K": 15.0, "298 K": 22.3, "600 K": 37.6, "1000 K": 49.8}, "isochoric_heat_capacity_J_per_K_mol_atoms": {"50 K": 3.7, "100 K": 9.5, "200 K": 16.4, "298 K": 19.9, "600 K": 23.4, "1000 K": 24.3}, "isochoric_specific_heat_at_298_K_J_per_g_K": 0.434, "mean_on_site_force_constant_N_per_m": {"Sr": 109, "Ni": 172, "Te": 768, "O": 197}, "rms_displacement_along_one_axis_at_298_K_Å": null, "rms_displacement_along_one_axis_at_0_K_Å": null, "rms_displacement_by_axis_at_298_K_Å": null}, "measured": ["Measured on Sr2NiTeO6 (C2/m): highest zone-centre phonon 762 cm⁻¹ (powder, Raman)."], "structure": {"cell": {"a": 5.559, "c": 8.035}, "sites": [["Sr", "4d", 0, 0.5, 0.25], ["Ni", "2a", 0, 0, 0], ["Te", "2b", 0, 0, 0.5], ["O", "4e", 0, 0, 0.2603], ["O", "8h", 0.2179, 0.3005, 0]], "relaxed_in": "r²SCAN+U (U = 2.4 eV on Ni)", "starting_structure": "a calculated one from the Materials Project"}, "ground_state": {"method": "r²SCAN+U", "program": "dft", "energy_above_hull_meV_per_atom": 0, "magnetic_order": "antiferromagnetic"}, "notes_on_the_results": {"notes": ["No mode is imaginary at the wavevectors that were calculated. Between them the interpolation dips to 22i cm⁻¹ in a few modes, which is probably its own error. Calculated directly at q = (1/6, 1/6, 0), where it gave 22i, the lowest mode is 9 cm⁻¹.", "The optical frequencies at Γ are without the shift of the longitudinal modes, which takes none above the highest.", "The zone's boundary is listed only where a wave doubles the cell. The softest mode there has 72% of its kinetic energy on O and 28% on Sr. O moves furthest.", "The displacements are unsettled and may be far off, and the sums at 50 to 200 K are less sure than the rest, since they rest on the longest waves, which the interpolation makes too soft.", "The forces are those of its calculated antiferromagnetic order at 0 K.", "The dispersion's lines are in the reciprocal axes of the conventional cell, and run from Γ up to the wave that doubles the primitive cell. A point with * is interpolated, which is least sure for the lowest branches, and can make a real mode imaginary. At ζ = 0 the longitudinal modes have their shift for that direction. Here the interpolation may well make the lowest modes too soft."]}, "run_times": {"this_property": ["r²SCAN+U single point, 2 runs (20 atoms, spin-polarised): 31 s (64 k-points) and 45 s (72 k-points) on 4 vCPUs (AMD EPYC).", "r²SCAN+U single point, 55 runs (spin-polarised): from 13 s (20 atoms, 64 k-points) to 2.0 min (120 atoms, 12 k-points) on 16 vCPUs (AMD EPYC), summing to 34 min.", "PBEsol+U single point, 2 runs (20 atoms, spin-polarised): 12 s (36 k-points) and 36 s (150 k-points) on 4 vCPUs (AMD EPYC).", "PBEsol+U relaxation (20 atoms, 36 k-points, spin-polarised, 5 steps): 10 s on 16 vCPUs (AMD EPYC).", "PBEsol+U single point with band energies (20 atoms, 150 k-points, bands at 54 k-points, spin-polarised): 14 s on 16 vCPUs (AMD EPYC).", "PBEsol+U single point with band energies (20 atoms, 150 k-points, bands at 3 k-points, spin-polarised): 34 s on 4 vCPUs (AMD EPYC).", "PBEsol+U DFPT permittivity and Born charges with their ground state (20 atoms, 64 k-points, further k-points of its own for the field's response, spin-polarised): 89 s on 16 vCPUs (AMD EPYC).", "phonopy, phonon spectrum and thermal properties from given force constants (10 atoms): 6 s on 4 vCPUs (AMD EPYC).", "phonopy, phonon density of states from given force constants (10 atoms): 4 s on 4 vCPUs (AMD EPYC).", "phonopy, phonon dispersion from given force constants (10 atoms): 2 s on 4 vCPUs (AMD EPYC).", "Together these used 9.6 vCPU-hours."]}}